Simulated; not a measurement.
{"formula": "HfVCAs", "space_group": "P-3m1", "property": "electric field gradients and quadrupole couplings", "method": {"name": "r²SCAN", "program": "dft", "known_error": "In our tests on 74 crystals, 83 quadrupole couplings of various elements lay typically 10% from the measured ones, and within 25% four times in five, though small ones can be far off."}, "notes": ["The gradients are for atoms at rest. Vzz is the tensor's principal value of largest size. A coupling is the size of eQVzz/h, for the isotope's tabulated quadrupole moment Q (Stone, IAEA, INDC(NDS)-0833, 2021). A site's number counts its element's sites in the structure's order.", "Spin–orbit coupling is left out, which can move the gradients at and beside Hf. In our tests it moved some heavy elements' by next to nothing, and Bi's in Bi₂Se₃ by over half."], "caution": "Some of these results are doubtful; see the notes after them.", "structure": {"cell": {"a": 3.267, "c": 11.855}, "sites": [["Hf", "2d", "1/3", "2/3", 0.1065], ["V", "2d", "1/3", "2/3", 0.4164], ["C", "1a", 0, 0, 0], ["C", "1b", 0, 0, 0.5], ["As", "2d", "1/3", "2/3", 0.726]], "relaxed_in": "r²SCAN", "starting_structure": "a calculated one from the Open Quantum Materials Database"}, "values": {"sites": {"Hf": {"Vzz_1e21_V_per_m2": 3.18, "asymmetry": 0.0, "isotope": "177Hf", "quadrupole_coupling_size_MHz": 259, "highest_NQR_line_MHz": 55.6}, "V": {"Vzz_1e21_V_per_m2": 0.15, "asymmetry": 0.0, "isotope": "51V", "quadrupole_coupling_size_MHz": 0.187, "highest_NQR_line_MHz": 0.04}, "C1": {"Vzz_1e21_V_per_m2": 0.33, "asymmetry": 0.0}, "C2": {"Vzz_1e21_V_per_m2": 0.43, "asymmetry": 0.0}, "As": {"Vzz_1e21_V_per_m2": -6.78, "asymmetry": 0.0, "Vzz_axis": "along c", "isotope": "75As", "quadrupole_coupling_size_MHz": 51.0, "highest_NQR_line_MHz": 25.5}}}, "ground_state": {"method": "r²SCAN", "program": "dft", "energy_above_hull_meV_per_atom": 53, "magnetic_order": "none"}, "notes_on_the_results": {"notes": ["By Löwdin's projections, As's p orbital along the axis of Vzz holds 1.32 electrons, and the two across it 1.21 each on average. These counts move charge from anions to cations, so they compare only between sites with like neighbours, and to about 0.03 electron. In our tests an imbalance of under 0.2 electron followed the gradient poorly.", "At Hf, V, C1 and C2, a coarser mesh of k-points may change the gradient by up to a quarter, or by 0.04 × 10²¹ V/m² where it is small."]}, "run_times": {"this_property": ["r²SCAN single point with electric field gradients, 2 runs (8 atoms): 17 s (2,166 k-points) and 22 s (4,375 k-points) on 16 vCPUs (AMD EPYC).", "r²SCAN single point (8 atoms, 972 k-points): 24 s on 4 vCPUs (AMD EPYC).", "Together these used 12 vCPU-minutes."]}}